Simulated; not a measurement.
{"formula": "Ba2PtZrO6", "space_group": "Fm-3m", "property": "point defect", "of": {"defect": "Pt on Ba's site"}, "method": {"name": "DD-RSH-CAM supercell at one k-point, with the atoms held where r²SCAN left them after a search in PBEsol, and corrected for its size", "program": "VASP 6.6.1, with our DFT code for the band gap and the permittivities, and pydefect 0.10.1 for the correction"}, "notes": ["VASP then ran DD-RSH-CAM on six of the defect's structures and on the perfect cell, with the atoms held. Those are the states that were stable in r²SCAN or might become so, with any other spin that lay lowest in PBEsol but that neither of the two could hold, and the hybrid hasn't tested any other charge. The valence-band top is the perfect cell's highest level, moved by r²SCAN's step from its k-point to the true top, and the gap of 4.3 eV is DD-RSH-CAM's by our DFT code. These values leave out spin–orbit coupling, which narrows the ground state's gap by 0.12 eV. DD-RSH-CAM's share of exact exchange falls from 100% at short range to 18% at long range, which is the inverse of the crystal's electronic permittivity, and is half way between at 0.3 Å. Where a band edge is made of d levels whose shell isn't full, DD-RSH-CAM's gap can be far too wide: by 1 to 3 eV in the monoxides from MnO to NiO (Liu et al., 2020, J. Phys.: Condens. Matter 32, 015502). In our tests it is 0.7 eV too wide in TiO₂, whose shell is empty, and in LiCoO₂, whose cobalt has no moment, it is 6.5 eV where HSE06 gives 4.2.", "Each charge's spin was chosen at a k-point that splits degenerate levels, and in PBEsol unless another came close there, so a higher one may be the true one. Only the nearest neighbours are listed, so longer bonds may be left out.", "The remaining notes are on the crystal's structure and ground state.", "In our tests on compounds of Rh, Ir, Pd, Pt or Au with oxygen or a halogen, the gap in r²SCAN was typically 30 to 50% narrower than HSE06's, which may itself be too wide.", "With spin–orbit coupling a gap in r²SCAN is usually too narrow, so it needn't be nearer the real one than the gap without."], "caution": "Some of these results are doubtful; see the notes after them.", "structure": {"cell": {"a": 8.211}, "sites": [["Ba", "8c", 0.25, 0.25, 0.25], ["Pt", "4a", 0, 0, 0], ["Zr", "4b", 0.5, 0.5, 0.5], ["O", "24e", 0.2464, 0, 0]], "relaxed_in": "r²SCAN", "starting_structure": "a calculated one from the Alexandria database"}, "values": {"host_band_gap_eV": 4.29, "stable_charges": [2, 1, 0], "further_charges_may_be_stable": true, "transition_levels": [{"charges": "+2/+1", "above_valence_band_eV": 0.64, "below_conduction_band_eV": 3.65}, {"charges": "+1/0", "above_valence_band_eV": 0.96, "below_conduction_band_eV": 3.34}]}, "ground_state": {"method": "r²SCAN", "program": "our DFT code", "energy_above_hull_meV_per_atom": 0, "magnetic_order": "none"}, "notes_on_the_results": {"notes": ["Charges from +4 to 0 were calculated, in a supercell of 60 atoms whose images lie 10.1 Å apart. There, at one mean-value k-point, away from Γ, VASP relaxed 20 defect structures with PBEsol, and then, with r²SCAN, the best at each charge that the defect held. A relaxation stops, often at its first step in the second functional, once it is predicted to gain under 4 meV more in the first or 8 meV in the second, and that gain is counted. One that runs out of steps may have up to 50 meV left. The size correction (after Kumagai and Oba) uses a static permittivity of 19.7.", "As the Fermi level rises through the gap, the defect's charge goes from +2 to +1, then 0. (+2/+1) lies 0.64 eV above the valence-band top and 3.65 eV below the conduction-band bottom. (+1/0) lies 0.96 eV above the valence-band top and 3.34 eV below the conduction-band bottom. No negative state was found to be stable in the gap.", "Counting from the valence-band top, the study from r²SCAN's energies, in HSE06's gap of 3.3 eV, has (+2/+1) at 0.54 eV; (+1/0) at 0.85 eV. That puts (+2/+1) 2.77 eV and (+1/0) 2.46 eV below HSE06's conduction-band bottom.", "At a charge of +2, it has 5 O at 2.03 to 2.11 Å, where Ba had 12 O at 2.90 Å (of which 7 O are now 3.23 to 3.93 Å away), and lies 1.0 Å off the site. At a charge of +1, with one unpaired electron and 93% of the atoms' spin on one Pt and one O, it has 5 O at 2.11 to 2.21 Å, where Ba had 12 O at 2.90 Å (of which 7 O are now 3.23 to 3.91 Å away), and lies 1.0 Å off the site. At a charge of 0, it has 4 O at 2.05 Å, where Ba had 12 O at 2.90 Å (of which 8 O are now 3.42 to 4.24 Å away), and lies 1.6 Å off the site.", "At a charge of +2, DD-RSH-CAM leaves a force of 2.7 eV/Å, net of any in the perfect cell, on an atom, so that state might gain up to some tenths of an eV by relaxing.", "Where Pt has a partly filled d or f shell, its levels are less sure, since its structures and spins come from semilocal functionals, and a hybrid too can misplace such a shell. At a charge of +3 a state with three unpaired electrons lay lowest in PBEsol, but had some of its charge in a band. So the one that was kept, with one unpaired electron, may be an excited state, and that charge more stable than it seems. No run was made at a negative charge, since the search stops where PBEsol shows no level of the defect's own for more electrons, so such a state isn't ruled out.", "These further numbers aren't settled. Another state at a charge of +3 isn't counted, since a carrier is held only weakly or loosely, and a distortion that wasn't calculated might trap it. If it is counted, then by DD-RSH-CAM's own states, at +4, +3, +2, +1 and 0, the uncounted state at a charge of +3 misses being stable by 0.35 eV. The energy of so spread a hole depends on the cell. At its one k-point, the perfect crystal's highest filled level lies 0.04 eV below the valence-band top, and the hole gains up to 0.35 eV by exchange with itself."], "on_the_method": {"known_error": "This sort of defect wasn't checked systematically, but donors' levels deeper than 0.1 eV were 0.4 eV from measured ones on average, and anion vacancies' 0.2 eV."}}, "run_times": {"this_property": ["Our DFT code, r²SCAN DFPT permittivity and Born charges with their ground state (10 atoms, 5×5×5 k-mesh, further k-points of its own for the field's response): 35 s on 4 vCPUs (AMD EPYC).", "Our DFT code, RPA@r²SCAN dielectric matrix at one q-point with its ground state (10 atoms, 4 k-points, 1,242 empty bands, 150 eV screening cutoff): 14 s on 16 vCPUs (Intel Xeon).", "Our DFT code, DD-RSH-CAM single point (10 atoms, 4×4×4 k-mesh): 17 s on 16 vCPUs (Intel Xeon).", "Our DFT code, HSE06 single point (10 atoms, 4×4×4 k-mesh): 10 s on 16 vCPUs (AMD EPYC).", "Our DFT code, r²SCAN single point with band energies (10 atoms, 5×5×5 k-mesh, bands at 4 k-points): 10 s on 4 vCPUs (Intel Xeon).", "Our DFT code, r²SCAN DFPT Γ-point phonons, permittivity and Born charges with their ground state (10 atoms, 5×5×5 k-mesh, further k-points of its own for the field's response): 25 s on 16 vCPUs (AMD EPYC).", "pydefect, finite-size charge corrections, 23 runs: 1 to 3 s each on 4 vCPUs (AMD EPYC), summing to 53 s.", "Its runs, timed or not, include those on the perfect crystal, and the semilocal search for the defect's structures."]}}